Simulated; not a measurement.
{"title": "On fluorinated β-Ga₂O₃(010), with 11.6 F per nm², one Ga atom takes 2 PEt₃", "sort": "ligand addition", "process": "A model of a step in thermal atomic layer etching. Materials and reagents are varied systematically, so this pair needn't be a known or workable etch.", "surface": "fluorinated β-Ga₂O₃(010), with 11.6 F per nm². The reacting atom is one of the top Ga atoms, chosen for its bonds to F. It starts with 3 F and 2 O as neighbours, of which no F is terminal.", "notation": "Each energy is that of its equation's right side less the left, so it's negative where energy is released. What isn't in square brackets is a gas. PEt₃ is triethylphosphine.", "series": [{"series": "On fluorides and fluorinated surfaces, a metal atom takes 2 PEt₃", "what_changes": "the surface", "here": "fluorinated β-Ga₂O₃(010), with 11.6 F per nm²"}, {"series": "On fluorinated β-Ga₂O₃(010), with 11.6 F per nm², one Ga atom takes 2 of a neutral base", "what_changes": "the ligand", "here": "PEt₃"}, {"series": "On fluorinated β-Ga₂O₃(010), with 11.6 F per nm², one Ga atom takes one PEt₃ after another", "what_changes": "their number", "here": 2}], "method": {"slab": "The slab was cut from the bulk crystal, with 6 planes, of which the lowest 2 are held. Some of the top layer's O were each exchanged for two F, at places that were sought with the learned potential PET-MAD and ranked in r²SCAN+rVV10. Its back has the same ending, which is held too. For this record DFT relaxed all but the 48 held atoms of the slab's 136 (Ga₄₈O₅₆F₃₂), in a periodic cell of 11.59 by 12.21 Å at 104° (1.37 nm²) that is 30 Å high.", "dft": "Plane-wave PAW DFT in our DFT code, with a cutoff of 570 eV (around which the plane waves fade out), the Γ point alone, Gaussian smearing of 0.02 eV and a dipole correction. Each gas is one molecule in a box, at the same cutoff. Structures were converged on r²SCAN+rVV10's own forces, to 0.03 eV/Å unless a doubt says otherwise, by our optimiser, in which a learned potential only chooses the next point. Each energy is then a single point with a search for lower electronic states, magnetic ones included. The values in HSE06-D3(BJ), rev-vdW-DF2, RPBE and ωB97M-V are such single points on r²SCAN+rVV10's structures, and not those methods' own minima or saddles. RPBE has no dispersion term, so can put a state that dispersion binds, as it does a large adsorbed molecule, far too high.", "search": "Each changed surface was searched with the potential PET-MAD-S 1.6, learned from r²SCAN without spin, with D3(BJ) added, in 144 to 624 relaxations from random starts, short hot dynamics, ligands placed anew and hops of anions. Only forms in which every ligand is whole and bonded to the reacting atom, and no other metal atom has moved by over 1.6 Å, were counted. Those counts include a deeper search, from new starts and with more moves of anions, for the surface without its Ga atom and 3 F. The vacancy was also searched without the limit on moves. Molecules' shapes and spins were searched with the learned potential OrbMol-v2. DFT relaxed the lowest one or few of each, and its own lowest is given. A lower form may exist."}, "known_errors": ["This sort of step hasn't been checked against measurements on surfaces.", "A search with twice the effort and another seed led DFT to a form of one of the changed surfaces over 0.1 eV lower in 11 of 46 repeated cases (by up to 1.33 eV). Those repeats were made without any deeper search. On halides, slabs with 1.5 to 2.1 times the atoms changed 12 cases' energies by 0.076 eV on average (2.1% of their mean size), and by at most 0.22. VASP, on the same structures and where it found the same total moments, changed 26 cases' energies by 0.035 eV on average (1.3% of their mean size), and by at most 0.18. A finer k-mesh changed 24 cases' energies by 0.007 eV on average (0.2% of their mean size), and by at most 0.08.", "With two or more ligands on the atom, one search alone can miss a far lower form. ", "Molecules and crystals passed our check of the changes between like cases, against measured or tabulated enthalpies, which include the vibrations that these energies lack. r²SCAN+rVV10's mean errors, with their shares of the enthalpies' mean size, were 0.17 eV (5%) for 19 sublimations of halides, 0.10 eV (9%) for 13 gaseous dimers and adducts, 0.31 eV (33%) for 9 gas reactions that each exchange two to four F for Cl (half of it from InF₃ alone) and 0.33 eV (35%) for 4 reactions that form gaseous acetylacetonates. In the first two groups its values mostly lie above the enthalpies. On r²SCAN+rVV10's structures the four shares were 4, 8, 50 and 52% in HSE06-D3(BJ); 11, 10, 39 and 46% in rev-vdW-DF2; 43, 42, 41 and 53% in RPBE; 4, 5, 35 and 24% in ωB97M-V.", "Energies are electronic ones, extrapolated to no smearing, with no zero-point, thermal or entropy terms and no spin–orbit coupling. They hold for this slab and coverage, and the slab's size wasn't varied for this case.", "These are differences between minima. No barrier was calculated, nor any decomposition of the ligands, and each gas is the one written molecule, though some would condense or form larger ones."], "values": [{"quantity": "energy for the atom to leave as its plain halide", "definition": "[the starting surface] → [the surface without its Ga atom and 3 F] + GaF₃", "eV": {"r²SCAN+rVV10": 4.97, "HSE06-D3(BJ)": 4.35, "rev-vdW-DF2": 3.98, "RPBE": 2.21, "ωB97M-V": 4.9}, "agreement": "The 4 methods with dispersion agree on the sign, and span 0.99 eV, or 20% of r²SCAN+rVV10's value. RPBE, without dispersion, has the same sign as r²SCAN+rVV10."}, {"quantity": "energy of the whole removal from this site", "definition": "[the starting surface] + 2 PEt₃ → [the surface without its Ga atom and 3 F] + GaF₃(PEt₃)₂", "eV": {"r²SCAN+rVV10": 2.15, "HSE06-D3(BJ)": 1.69, "rev-vdW-DF2": 1.5, "RPBE": 0.53, "ωB97M-V": 2.33}, "agreement": "The 4 methods with dispersion agree on the sign, and span 0.83 eV, or 39% of r²SCAN+rVV10's value. RPBE, without dispersion, has the same sign as r²SCAN+rVV10."}, {"quantity": "energy of the vacancy's healing", "definition": "[the surface without its Ga atom and 3 F] → [the surface without its Ga atom and 3 F, with its other metal atoms free to change sites]", "eV": {"r²SCAN+rVV10": -1.22, "HSE06-D3(BJ)": -1.05, "rev-vdW-DF2": -0.94, "RPBE": -0.64, "ωB97M-V": -1.12}, "agreement": "The 4 methods with dispersion agree on the sign, and span 0.28 eV, or 23% of r²SCAN+rVV10's value. RPBE, without dispersion, has the same sign as r²SCAN+rVV10."}], "notes": ["In 144 relaxations, from the site as it was prepared, the potential found no minimum for the Ga atom with 2 PEt₃ on it, or for a state on the way to it. Most often a ligand was no longer bonded to the reacting atom. So the values that need it aren't given.", "The energies of leaving and removal are to the vacancy at the atom's own site. Adding the energy of healing gives them once its neighbours have moved."], "states": {"about": "All of these are r²SCAN+rVV10's, unless a key names another method. An atom's number is its place in the cell, and a bonded neighbour is any atom within about 1.3 times the sum of the covalent radii. A slab's gap and edges are those of the whole thin slab at its k-points, surface states and underside included, so they aren't the material's own. Where a molecule has no bound empty level, its LUMO is a state of its box. The dipole is the whole cell's, and is positive where its positive end is on top. Numbers differ from state to state. Positions are those of the reacting atom, its ligands and their bonded neighbours, or of the atoms around a vacancy, with the vacuum along +z.", "each": [{"state": "the starting surface", "formula": "Ga₄₈O₅₆F₃₂", "bonded_neighbours_Å": {"Ga125": "O102 1.85, O116 1.87, F109 1.93, F131 1.94, F129 1.98"}, "bonds_that_tie_it_to_the_surface_Å": {"Ga125": [1.85, 1.87, 1.93, 1.94, 1.98]}, "bader_charges_e": {"Ga125": 2.11}, "gap_eV": {"r²SCAN+rVV10": 3.34, "HSE06-D3(BJ)": 4.58}, "band_edges_from_the_vacuum_eV": {"r²SCAN+rVV10": {"highest_filled": -8.92, "lowest_empty": -5.59}, "HSE06-D3(BJ)": {"highest_filled": -9.83, "lowest_empty": -5.24}}, "dipole_e_Å": 0.0, "positions_Å": "O102 4.33 -0.01 13.62; F109 5.69 2.14 14.81; O116 2.88 2.11 14.84; Ga125 4.26 0.91 15.23; F129 5.79 0.00 16.08; F131 2.89 0.00 16.27"}, {"state": "the surface with 1 PEt₃ on its Ga atom", "formula": "Ga₄₈PC₆H₁₅O₅₆F₃₂", "other_starts_relaxed_by_dft_lie_higher_by_eV": [0.06, 0.07, 0.08], "bonded_neighbours_Å": {"Ga125": "O116 1.86, O102 1.92, F109 2.01, F131 2.09, P137 2.37"}, "bonds_that_tie_it_to_the_surface_Å": {"Ga125": [1.86, 1.92, 2.01, 2.09]}, "ligands'_bonds_to_metal_atoms_Å": ["PEt₃: P137–Ga125 2.37"], "rise_from_its_starting_place_Å": 0.21, "bader_charges_e": {"Ga125": 1.79, "P137": 1.68, "sum over the ligands": 0.55}, "gap_eV": {"r²SCAN+rVV10": 3.32, "HSE06-D3(BJ)": 4.24}, "dipole_e_Å": 1.03}, {"state": "PEt₃", "formula": "PC₆H₁₅", "other_starts_relaxed_by_dft_lie_higher_by_eV": [0.1], "bader_charges_e": {"P1": 1.51}}, {"state": "the surface without its Ga atom and 3 F", "formula": "Ga₄₇O₅₆F₂₉", "other_starts_relaxed_by_dft_lie_higher_by_eV": [0.31], "bonded_neighbours_Å": {"Ga125": "F129 1.74, O103 1.90, O102 1.94, O115 1.96, O113 2.07", "O115": "Ga117 1.78, Ga99 1.89, Ga125 1.96", "O102": "Ga81 1.84, Ga98 1.87, Ga125 1.94", "Ga117": "F131 1.72, F110 1.94, O115 1.78, O90 1.88", "F129": "Ga125 1.74", "F127": "Ga124 1.72", "Ga97": "O112 1.91, O101 1.92, O85 1.93, O105 2.07, O73 2.13, F110 1.94", "Ga124": "F127 1.72, F109 1.87, O114 1.83, O101 1.87"}, "gap_eV": {"r²SCAN+rVV10": 3.19, "HSE06-D3(BJ)": 4.46}, "dipole_e_Å": -0.48, "positions_Å": "Ga97 4.27 13.74 13.60; O102 1.35 11.76 13.66; O115 -0.17 13.72 14.86; Ga117 1.11 14.94 15.05; Ga124 4.48 10.82 15.21; Ga125 -0.06 11.77 14.98; F127 4.19 11.77 16.62; F129 -0.16 11.69 16.72"}, {"state": "GaF₃(PEt₃)₂", "formula": "GaP₂C₁₂H₃₀F₃", "other_starts_relaxed_by_dft_lie_higher_by_eV": [0.08], "bonded_neighbours_Å": {"Ga1": "F3 1.82, F2 1.83, F4 1.83, P27 2.44, P5 2.44"}, "bader_charges_e": {"Ga1": 1.83, "F2": -0.78, "F3": -0.78, "F4": -0.78, "P5": 1.67, "P27": 1.69}, "homo_lumo_gap_eV": {"r²SCAN+rVV10": 5.73, "HSE06-D3(BJ)": 6.04}, "positions_Å": "Ga1 10.43 11.49 9.22; F2 9.89 11.42 7.48; F3 9.21 11.91 10.51; F4 12.17 11.15 9.68; P5 11.07 13.83 8.92; C6 9.89 14.84 7.95; C7 8.44 14.40 8.14; C8 12.67 13.98 8.04; C9 12.74 13.10 6.80; C10 11.37 14.75 10.48; C11 10.10 14.99 11.30; H12 10.03 15.89 8.21; H13 10.18 14.72 6.90; H14 8.13 14.43 9.18; H15 8.31 13.38 7.79; H16 7.77 15.05 7.57; H17 12.84 15.03 7.80; H18 13.43 13.68 8.76; H19 13.69 13.25 6.29; H20 11.94 13.32 6.09; H21 12.66 12.05 7.07; H22 11.86 15.69 10.23; H23 12.08 14.14 11.04; H24 10.36 15.45 12.26; H25 9.58 14.05 11.49; H26 9.42 15.67 10.79; P27 9.90 9.13 9.49; C28 8.12 8.86 9.81; C29 7.25 9.38 8.67; C30 10.32 8.14 8.01; C31 9.92 6.66 8.05; C32 10.77 8.34 10.89; C33 10.66 9.16 12.17; H34 7.90 9.41 10.72; H35 7.94 7.80 10.00; H36 6.19 9.28 8.92; H37 7.46 10.43 8.47; H38 7.43 8.83 7.74; H39 9.86 8.66 7.17; H40 11.40 8.26 7.88; H41 10.40 6.14 8.87; H42 10.22 6.17 7.12; H43 8.85 6.54 8.15; H44 10.39 7.32 11.03; H45 11.82 8.26 10.58; H46 11.09 10.15 12.02; H47 9.63 9.29 12.48; H48 11.20 8.67 12.98"}, {"state": "GaF₃", "formula": "GaF₃", "bonded_neighbours_Å": {"Ga1": "F4 1.72, F2 1.72, F3 1.72"}, "bader_charges_e": {"Ga1": 2.07, "F4": -0.69}}, {"state": "the surface without its Ga atom and 3 F, with its other metal atoms free to change sites", "formula": "Ga₄₇O₅₆F₂₉", "other_starts_relaxed_by_dft_lie_higher_by_eV": [0.27, 0.5], "bonded_neighbours_Å": {"Ga124": "O112 1.88, O114 1.89, O102 1.91, O103 1.95, F127 1.94", "O114": "Ga116 1.81, Ga124 1.89, Ga99 1.94", "O102": "Ga81 1.82, Ga98 1.89, Ga124 1.91", "Ga116": "F130 1.72, F126 1.92, O114 1.81, O90 1.85", "F127": "Ga125 1.87, Ga124 1.94", "Ga97": "O85 1.89, O111 1.89, O101 1.93, O105 2.02, O73 2.20, F126 1.94", "Ga98": "O86 1.87, O112 1.88, O102 1.89, O107 1.96, O74 1.98", "Ga125": "F128 1.86, F127 1.87, F110 1.90, F109 1.90, O103 2.02, O104 2.03"}, "gap_eV": {"r²SCAN+rVV10": 3.37, "HSE06-D3(BJ)": 4.61}, "dipole_e_Å": -0.31}]}, "run_times": ["r²SCAN+rVV10 relaxation in our DFT code, with the learned potential PET-MAD choosing the steps, 11 runs (132 to 158 atoms): 33 to 285 s each on 16 vCPUs (AMD EPYC, Intel Xeon).", "r²SCAN+rVV10 single point in our DFT code, with a search for lower electronic states, 11 runs (132 to 158 atoms): 56 to 237 s each on 16 vCPUs (AMD EPYC, Intel Xeon).", "search for low forms with the learned potential PET-MAD and D3(BJ), 4 runs (132 to 158 atoms): 1,980 to 3,575 s each on 16 vCPUs (AMD EPYC, Intel Xeon).", "search for low forms with the learned potential PET-MAD and D3(BJ), 3 runs (132 to 136 atoms): 1,759 to 1,982 s each on 32 vCPUs (AMD EPYC, Intel Xeon).", "rev-vdW-DF2 single point in our DFT code, with a search for lower electronic states, 4 runs (132 to 158 atoms): 44 to 76 s each on 16 vCPUs (AMD EPYC).", "RPBE single point in our DFT code, with a search for lower electronic states, 4 runs (132 to 158 atoms): 32 to 69 s each on 16 vCPUs (AMD EPYC).", "HSE06-D3(BJ) single point in our DFT code, with a search for lower electronic states, 3 runs (132 to 136 atoms): 14 to 20 s each on one H200.", "ωB97M-V single point in our DFT code, with a search for lower electronic states, 3 runs (132 to 136 atoms): 28 to 46 s each on one H200.", "HSE06-D3(BJ) single point in our DFT code, with a search for lower electronic states (158 atoms): 1,014 s on 16 vCPUs (Intel Xeon).", "ωB97M-V single point in our DFT code, with a search for lower electronic states (158 atoms): 1,586 s on 16 vCPUs (AMD EPYC).", "search for a molecule's low forms with the learned potential OrbMol-v2, 3 runs (4 to 48 atoms): 16 to 314 s each on 8 vCPUs (AMD EPYC, Intel Xeon).", "r²SCAN+rVV10 relaxation of a molecule in our DFT code, with the learned potential OrbMol-v2 choosing the steps, 5 runs (4 to 48 atoms): 16 to 98 s each on 16 vCPUs (AMD EPYC).", "r²SCAN+rVV10 single point of a molecule in our DFT code, with a search for lower electronic states, 3 runs (4 to 22 atoms): 29 to 63 s each on 8 vCPUs (AMD EPYC).", "rev-vdW-DF2 single point of a molecule in our DFT code, with a search for lower electronic states, 2 runs (4 to 22 atoms): 20 to 40 s each on 8 vCPUs (AMD EPYC).", "RPBE single point of a molecule in our DFT code, with a search for lower electronic states, 2 runs (4 to 22 atoms): 10 to 18 s each on 8 vCPUs (AMD EPYC).", "HSE06-D3(BJ) single point of a molecule in our DFT code, with a search for lower electronic states (22 atoms): 15 s on one H200.", "ωB97M-V single point of a molecule in our DFT code, with a search for lower electronic states (22 atoms): 21 s on one H200.", "r²SCAN+rVV10 single point of a molecule in our DFT code, with a search for lower electronic states, 2 runs (48 atoms): 140 to 157 s each on 16 vCPUs (Intel Xeon).", "rev-vdW-DF2 single point of a molecule in our DFT code, with a search for lower electronic states (48 atoms): 53 s on 16 vCPUs (AMD EPYC).", "RPBE single point of a molecule in our DFT code, with a search for lower electronic states (48 atoms): 31 s on 16 vCPUs (AMD EPYC).", "HSE06-D3(BJ) single point of a molecule in our DFT code, with a search for lower electronic states (48 atoms): 167 s on 16 vCPUs (Intel Xeon).", "a run of our DFT code that needed more memory (48 atoms): 191 s on 16 vCPUs (AMD EPYC).", "ωB97M-V single point of a molecule in our DFT code, with a search for lower electronic states (48 atoms): 30 s on one H100.", "HSE06-D3(BJ) single point of a molecule in our DFT code, with a search for lower electronic states (4 atoms): 23 s on 8 vCPUs (AMD EPYC).", "ωB97M-V single point of a molecule in our DFT code, with a search for lower electronic states (4 atoms): 61 s on 8 vCPUs (AMD EPYC)."]}